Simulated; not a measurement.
{"formula": "V4SnC2S", "space_group": "P-6m2", "property": "magnetic ground state among collinear orders", "method": {"name": "r²SCAN", "program": "dft", "known_error": "On metals of V to Ni other than oxides and halides in our tests, it told rightly whether a magnet has a net moment or is an antiferromagnet in 82 of 96, made strong magnets' net moments 14% too large on average, and gave moments to 13 of 22 that have no magnetic order. Its competing phases and elements may have used any of our builds. Put on one zero, their energies agreed within 0.13 meV per atom in nine of ten, but about one magnetic run in fifty ended in another state."}, "notes": ["The moments are spins alone, and a site's is that within a sphere whose radius is about 0.4 of its atom's shortest bond.", "A label such as V1 counts that element's sites, in the structure's order.", "The values with spin–orbit coupling rest on a further run, with no atom moved and the spins started along c. All the others leave it out.", "Plain r²SCAN's moments in the antiferromagnetic metals that we tested were about right where the measured ones are large, but 1 to 2 μB too high where those are about 2 μB or less. Plain r²SCAN also gives moments, small or large, to many metals that have no magnetic order."], "caution": "Some of these results are doubtful; see the notes after them.", "values": {"magnetic_order": "antiferromagnetic", "kind_of_order_is_decided_in_this_method": true, "net_moment_μB_per_formula_unit": 0.0, "site_moments_μB": {"V1": [0.3, -0.3], "V2": [0.65, -0.65]}, "with_spin_orbit": {"sizes_of_spin_moments_μB": {"V": {"from": 0.3, "to": 0.64}}}, "without_it_on_the_same_k_points": {"sizes_of_spin_moments_μB": {"V": {"from": 0.3, "to": 0.64}}}, "list_of_orders": [{"order": "the ground state's order (spins opposed in all of the V1–V2 pairs at 2.69 Å, none of the V2–V2 pairs at 3.11 Å, all of the V1–V1 pairs at 3.25 Å and all at 4.50 Å)", "energy_meV_per_magnetic_atom": -8.0}, {"order": "parallel spins (0.2 to 0.5 μB on V)", "energy_meV_per_magnetic_atom": 0}, {"order": "spins opposed in 1/3 of the V1–V2 pairs at 2.69 Å, 2/3 of the V2–V2 pairs at 3.11 Å, all of the V1–V1 pairs at 3.25 Å and 1/3 at 4.50 Å (0.3 μB on V)", "energy_meV_per_magnetic_atom": 2.8}]}, "structure": {"cell": {"a": 3.111, "c": 11.827}, "sites": [["V", "2g", 0, 0, 0.3622], ["V", "2h", "1/3", "2/3", 0.1924], ["Sn", "1a", 0, 0, 0], ["C", "2i", "2/3", "1/3", 0.2727], ["S", "1d", "1/3", "2/3", 0.5]], "relaxed_in": "r²SCAN", "starting_structure": "a calculated one from the Open Quantum Materials Database"}, "ground_state": {"method": "r²SCAN", "program": "dft", "energy_above_hull_meV_per_atom": 83}, "notes_on_the_results": {"notes": ["By their coarse meshes of k-points, the list's energies can be several meV off.", "Spins are parallel out to 7.05 Å, and opposed in all of the V2–V2 pairs at 7.28 Å and in none at 7.71 Å. That leaves out the V atoms with smaller moments. The spins form (001) layers 4.5 to 7.3 Å apart, two up and two down.", "This is the lowest state found from 18 collinear starts. The list's distances and energies, per magnetic atom, are from rougher runs with fewer k-points, on the structure relaxed from parallel spins. With the two compared states relaxed and with the full k-points, this state lies 9.1 meV per magnetic atom below parallel spins. The list leaves out further states, from +4.5 up. The atoms that count as magnetic here are half of the V."]}}